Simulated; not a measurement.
{"material": "amorphous SiO₂/largely crystalline HfO₂ with an oxide layer of 50% Mg and 50% Sm", "family": "dipole layers between amorphous silica and largely crystalline hafnia", "design": {"dopant": "Mg", "codopant": "Sm", "share": 50}, "added_cations_1e14_per_cm2": {"Mg": 3.63, "Sm": 3.63}, "method": "Learned potentials made this structure. NEP89 quenched the two films, and PET-MAD relaxed them, and then, with every mass set to 25 u, melted the middle of the stack at 5000 K, held it at 3200 K for 4.5 ps, cooled it to 1400 K in 9 ps and then to 100 K, and relaxed it. r²SCAN in our DFT code at 500 eV (PAW, Γ point, dipole correction) then relaxed it for up to 12 steps, towards 0.12 eV/Å. Atoms tagged 0 stayed where the potentials put them, and those tagged 2 moved as one body. The undoped stacks' and crystalline oxides' values were calculated beforehand in our DFT code, with the same PAW files. A threshold shift is the vacuum step of a blank, which is the same stack with a layer of HfO₂, less this stack's. The learned potential is poor for open 4f shells, so it melted Y in place of Sm, and only the DFT relaxation tells the two apart. There Sm is trivalent, with its 4f electrons held in the core, so their levels are left out of the gap.", "check_against_measurements": "This method missed its check: for six elements, differences between mean shifts were 0.32 V off, where 0.25 was allowed and predicting no change gives 0.44. That supports a large change's direction, and not its size. The other quantities are unchecked. No measured shift was compared for Sm.", "limits": "There is no silicon channel, gate metal or fixed charge, and the layer was put at the interface by hand. The potentials have no explicit long-range electrostatics. PET-MAD's energies favour large dipoles more than r²SCAN's do, so it probably exaggerates differences between layers. The slab's free faces can set its gap. The melt's height is fixed by an assumed volume for each oxide, which the added thickness mostly repeats.", "note": "This is one small glass. Its step scatters from glass to glass by 0.6 to 1.2 V, depending on the layer, so only the mean of many is a prediction. A state's shares are as our DFT code divides it among the atoms, and another division would give other shares.", "caution": "Some of these results are doubtful; see the notes after them.", "zero_of_the_shifts": "The blank only adds HfO₂ to HfO₂, which should shift nothing, yet its vacuum step lies 0.26 ± 0.05 V from that of the stack with no layer, for an unknown cause. So the zero of these shifts is unsure by about that much, and those from the blank were mostly more negative than the measured ones.", "threshold_shift_of_all_cells_V": {"mean": -0.436, "standard_error": 0.072, "cells": 128, "mean_from_the_stack_with_no_layer": -0.172}, "r2SCAN": {"vacuum_step_hafnia_less_silica_eV": -0.199, "slab_gap_eV": 4.046, "highest_filled_state_shares": {"O": 0.95, "Si": 0.0, "Hf": 0.02, "Sm": 0.02, "Mg": 0.0}, "lowest_empty_state_shares": {"O": 0.6, "Si": 0.12, "Hf": 0.12, "Sm": 0.09, "Mg": 0.07}, "threshold_shift_V": -0.255, "largest_force_left_eV_per_angstrom": 1.004, "dopants": {"Mg": {"effective_coordination_number": 4.05, "oxygen_bond_angstrom": 2.004, "share_of_its_oxygens_on_Si": 0.6, "share_of_its_oxygens_on_Hf": 0.33}, "Sm": {"effective_coordination_number": 5.18, "oxygen_bond_angstrom": 2.33, "share_of_its_oxygens_on_Si": 0.28, "share_of_its_oxygens_on_Hf": 0.78}}, "Si_O_Si_bridges": 41, "oxygens_on_one_Si": 14, "O_O_bonds": 0}, "structure_from_the_learned_potentials": {"cell_angstrom": [10.5, 10.5, 29.0], "elements": "O O Si Si Si O O O Si O O Si O O Si O Si O Si Si O O O O O Si O Si O O O O Si O Si Si O O Si O O O O Si O O O O O O Si O O Si O O O O O O Si O Si O Si Si O O O Si Si O O O O O O O Hf O O Hf O Hf O Hf Hf O Hf O Hf Hf O O Hf O O O Hf O O O O O O Hf O O Hf O O Hf O O Hf O Hf O Hf O Hf Hf Hf O Hf O Hf O O O Hf O O O O O O O O O Hf O O Hf Sm O O O O Sm Sm O O O O Sm Mg O Mg Mg O Mg", "tags": "111000111001100110111010000111100000001000100111101011110011111010111000221111211121221112211211222122211221112111112111122122111212121122111112111111111111111111", "positions_angstrom": [[2.812, 0.24, 14.051], [1.035, 1.272, 10.221], [1.928, 7.761, 10.59], [5.177, 0.056, 6.971], [10.236, 8.836, 7.357], [8.065, 0.122, 8.67], [0.862, 7.723, 11.75], [3.602, 5.061, 15.677], [7.611, 7.384, 10.707], [1.141, 4.42, 7.751], [4.697, 5.555, 5.791], [2.682, 4.389, 14.504], [5.792, 0.636, 13.868], [2.021, 5.082, 5.386], [1.091, 3.98, 6.184], [10.41, 8.833, 16.647], [2.86, 9.452, 15.195], [6.965, 6.523, 6.934], [10.457, 1.693, 11.343], [4.706, 4.052, 9.39], [1.408, 6.517, 9.586], [5.476, 10.496, 8.534], [8.188, 6.737, 9.354], [4.266, 1.364, 6.572], [8.49, 2.088, 6.942], [3.159, 6.142, 5.916], [2.283, 10.496, 5.601], [5.137, 0.969, 9.803], [2.098, 9.226, 9.825], [3.62, 0.628, 10.456], [3.431, 7.333, 11.081], [9.384, 10.019, 6.561], [2.674, 8.983, 6.114], [4.204, 9.258, 6.692], [2.622, 1.268, 6.584], [8.585, 3.684, 6.598], [8.774, 4.814, 7.778], [2.877, 6.382, 7.504], [2.196, 0.337, 9.639], [6.706, 0.15, 6.365], [2.934, 7.616, 5.233], [1.292, 8.655, 6.946], [3.556, 4.23, 13.113], [8.154, 0.487, 7.092], [1.854, 2.555, 6.006], [9.343, 0.452, 11.069], [3.15, 4.485, 9.307], [9.853, 7.173, 14.32], [4.98, 2.467, 9.233], [9.471, 7.399, 7.164], [5.038, 4.619, 12.501], [7.084, 4.106, 6.007], [8.044, 8.963, 10.68], [1.592, 1.399, 14.118], [9.651, 3.051, 11.31], [5.184, 4.449, 10.887], [10.009, 3.853, 5.751], [5.543, 4.683, 8.154], [2.37, 10.11, 16.62], [8.254, 6.729, 12.025], [8.996, 9.938, 9.809], [6.188, 3.712, 13.189], [0.98, 9.81, 17.371], [2.164, 1.002, 8.144], [4.864, 7.492, 11.831], [2.068, 5.464, 8.567], [2.149, 2.818, 14.696], [6.024, 0.793, 11.111], [4.325, 8.898, 15.43], [8.352, 6.4, 7.797], [6.032, 5.204, 6.681], [10.206, 9.215, 8.938], [9.408, 3.317, 22.123], [1.902, 10.178, 21.504], [9.806, 1.867, 20.156], [7.896, 9.748, 16.488], [6.683, 7.599, 15.178], [1.848, 3.44, 17.854], [3.344, 8.578, 21.953], [9.576, 3.513, 18.174], [4.78, 3.563, 19.185], [9.025, 0.323, 15.009], [9.986, 8.662, 23.767], [5.968, 3.739, 20.795], [1.933, 1.583, 23.429], [3.114, 1.542, 21.766], [6.129, 9.6, 15.172], [5.069, 5.687, 20.93], [8.81, 1.613, 18.241], [4.162, 3.36, 21.919], [8.719, 1.399, 21.918], [0.548, 0.174, 19.953], [9.73, 7.41, 18.955], [6.843, 4.734, 22.663], [5.912, 10.408, 20.872], [6.791, 1.949, 21.368], [9.799, 7.012, 21.882], [7.245, 7.725, 23.694], [5.97, 6.598, 22.742], [1.906, 1.674, 20.056], [9.913, 10.153, 21.628], [1.537, 3.534, 21.629], [2.014, 8.63, 23.583], [4.664, 3.126, 16.765], [0.91, 1.556, 12.671], [0.659, 6.904, 23.343], [1.756, 6.793, 21.644], [4.474, 0.898, 19.874], [5.481, 7.232, 19.605], [2.479, 5.083, 19.8], [1.925, 5.009, 23.652], [5.095, 1.708, 18.118], [7.72, 4.56, 20.102], [7.967, 9.532, 13.837], [8.253, 8.665, 18.153], [1.904, 8.24, 14.836], [8.752, 5.221, 21.884], [7.225, 6.809, 18.231], [0.891, 3.476, 19.548], [7.178, 4.33, 15.975], [1.38, 6.929, 19.424], [3.056, 5.154, 21.943], [0.544, 3.366, 23.323], [0.44, 0.782, 15.053], [8.415, 8.521, 22.289], [9.928, 1.401, 23.611], [0.661, 6.978, 15.761], [10.364, 5.242, 20.03], [6.942, 1.807, 18.747], [7.412, 10.315, 22.287], [3.456, 4.57, 17.826], [9.949, 5.192, 23.664], [9.191, 4.498, 13.696], [5.429, 8.369, 21.505], [7.444, 6.988, 21.21], [3.406, 7.848, 20.022], [3.974, 6.745, 23.004], [4.34, 0.002, 22.19], [5.637, 0.642, 16.511], [8.943, 10.187, 19.221], [8.883, 5.54, 18.604], [6.452, 9.115, 19.271], [4.679, 6.254, 18.033], [0.72, 10.251, 23.217], [5.811, 5.974, 16.122], [6.003, 7.346, 10.664], [1.771, 6.437, 17.582], [9.663, 5.822, 16.752], [1.341, 5.334, 14.441], [10.372, 5.962, 12.637], [6.175, 2.463, 15.16], [8.474, 1.851, 16.251], [0.318, 0.721, 17.878], [1.302, 9.111, 18.862], [8.304, 1.634, 13.67], [9.291, 3.959, 15.689], [4.487, 0.169, 12.472], [5.034, 8.847, 12.639], [7.405, 0.26, 12.395], [8.053, 7.566, 13.823], [5.164, 6.213, 12.841], [8.186, 3.33, 12.616]]}, "structure_after_r2SCAN": {"cell_angstrom": [10.5, 10.5, 29.0], "elements": "O O Si Si Si O O O Si O O Si O O Si O Si O Si Si O O O O O Si O Si O O O O Si O Si Si O O Si O O O O Si O O O O O O Si O O Si O O O O O O Si O Si O Si Si O O O Si Si O O O O O O O Hf O O Hf O Hf O Hf Hf O Hf O Hf Hf O O Hf O O O Hf O O O O O O Hf O O Hf O O Hf O O Hf O Hf O Hf O Hf Hf Hf O Hf O Hf O O O Hf O O O O O O O O O Hf O O Hf Sm O O O O Sm Sm O O O O Sm Mg O Mg Mg O Mg", "tags": "111000111001100110111010000111100000001000100111101011110011111010111000221111211121221112211211222122211221112111112111122122111212121122111112111111111111111111", "positions_angstrom": [[2.77, 0.04, 13.985], [1.002, 1.34, 10.132], [1.833, 7.766, 10.617], [5.177, 0.056, 6.971], [10.236, 8.836, 7.357], [8.065, 0.122, 8.67], [0.696, 7.676, 11.691], [3.324, 5.065, 15.432], [7.49, 7.409, 10.675], [1.141, 4.42, 7.751], [4.697, 5.555, 5.791], [2.572, 4.282, 14.248], [5.836, 0.656, 13.741], [2.021, 5.082, 5.386], [1.091, 3.98, 6.184], [10.221, 8.769, 16.1], [2.803, 9.203, 15.093], [6.965, 6.523, 6.934], [10.453, 1.688, 11.31], [4.702, 4.062, 9.38], [1.396, 6.509, 9.575], [5.476, 10.496, 8.534], [8.116, 6.758, 9.338], [4.266, 1.364, 6.572], [8.49, 2.088, 6.942], [3.159, 6.142, 5.916], [2.283, 10.496, 5.601], [5.097, 0.97, 9.784], [2.043, 9.238, 9.848], [3.589, 0.623, 10.443], [3.334, 7.388, 11.165], [9.384, 10.019, 6.561], [2.674, 8.983, 6.114], [4.204, 9.258, 6.692], [2.622, 1.268, 6.584], [8.585, 3.684, 6.598], [8.774, 4.814, 7.778], [2.877, 6.382, 7.504], [2.152, 0.345, 9.641], [6.706, 0.15, 6.365], [2.934, 7.616, 5.233], [1.292, 8.655, 6.946], [3.432, 4.288, 12.847], [8.154, 0.487, 7.092], [1.854, 2.555, 6.006], [9.356, 0.465, 10.983], [3.146, 4.492, 9.316], [9.776, 7.005, 14.044], [4.944, 2.474, 9.235], [9.471, 7.399, 7.164], [4.983, 4.652, 12.433], [7.084, 4.106, 6.007], [8.011, 8.972, 10.681], [1.62, 1.255, 14.008], [9.729, 3.105, 11.34], [5.245, 4.508, 10.836], [10.009, 3.853, 5.751], [5.543, 4.683, 8.154], [2.181, 9.877, 16.464], [8.017, 6.666, 11.982], [8.99, 9.919, 9.792], [6.062, 3.728, 13.195], [0.697, 9.622, 17.066], [2.164, 1.002, 8.144], [4.795, 7.528, 11.849], [2.068, 5.464, 8.567], [2.282, 2.665, 14.468], [6.0, 0.778, 11.071], [4.282, 8.674, 15.373], [8.352, 6.4, 7.797], [6.032, 5.204, 6.681], [10.206, 9.215, 8.938], [8.968, 3.134, 21.773], [1.462, 9.995, 21.154], [9.325, 1.617, 19.799], [7.731, 10.029, 16.44], [6.897, 7.691, 15.563], [1.36, 3.422, 17.359], [2.905, 8.395, 21.603], [9.23, 3.186, 17.894], [4.296, 3.429, 18.893], [9.004, 0.186, 14.823], [9.546, 8.479, 23.418], [5.546, 3.576, 20.477], [1.493, 1.4, 23.079], [2.674, 1.359, 21.416], [6.006, 9.594, 15.052], [4.634, 5.514, 20.603], [8.348, 1.258, 17.87], [3.722, 3.177, 21.569], [8.279, 1.216, 21.569], [0.107, -0.033, 19.623], [9.247, 7.22, 18.462], [6.403, 4.551, 22.314], [5.469, 10.236, 20.555], [6.36, 1.756, 20.978], [9.359, 6.829, 21.532], [6.805, 7.542, 23.344], [5.53, 6.415, 22.393], [1.467, 1.498, 19.676], [9.473, 9.97, 21.278], [1.097, 3.351, 21.28], [1.574, 8.447, 23.233], [4.468, 3.155, 16.474], [0.972, 1.402, 12.547], [0.219, 6.721, 22.993], [1.316, 6.611, 21.294], [4.064, 0.786, 19.558], [5.033, 7.102, 19.316], [2.022, 4.881, 19.452], [1.485, 4.826, 23.302], [4.625, 1.63, 17.821], [7.296, 4.366, 19.757], [7.837, 9.373, 13.782], [7.772, 8.421, 17.795], [1.922, 7.982, 14.612], [8.312, 5.039, 21.534], [6.724, 6.61, 18.026], [0.445, 3.291, 19.156], [7.259, 4.44, 16.439], [0.807, 6.696, 19.112], [2.616, 4.972, 21.594], [0.105, 3.183, 22.974], [0.385, 0.913, 14.956], [7.975, 8.338, 21.939], [9.488, 1.218, 23.261], [0.52, 6.825, 15.507], [9.925, 5.046, 19.608], [6.514, 1.745, 18.296], [6.972, 10.132, 21.937], [3.034, 4.539, 17.562], [9.509, 5.009, 23.314], [8.881, 4.363, 13.765], [4.989, 8.187, 21.156], [6.999, 6.813, 20.885], [2.973, 7.702, 19.717], [3.534, 6.562, 22.654], [3.9, -0.181, 21.841], [5.244, 0.553, 16.252], [8.529, 9.904, 18.922], [8.319, 5.166, 18.021], [6.006, 8.974, 18.928], [4.237, 6.159, 17.77], [0.28, 10.068, 22.867], [5.58, 5.926, 16.006], [5.878, 7.455, 10.62], [1.543, 6.357, 17.336], [9.691, 5.582, 16.506], [1.09, 4.993, 14.214], [10.164, 5.685, 12.364], [6.224, 2.463, 15.175], [8.321, 1.81, 15.857], [-0.055, 0.499, 17.534], [0.828, 8.877, 18.545], [8.469, 1.388, 13.32], [9.84, 3.595, 15.567], [4.467, 0.187, 12.43], [5.036, 8.853, 12.709], [7.373, 0.087, 12.287], [7.946, 7.409, 13.866], [5.135, 6.237, 12.84], [8.106, 3.164, 12.565]]}, "notes_on_the_results": {"known_limit": "Where our DFT code holds a lanthanide's 4f shell in the core, it uses pslibrary's PAW files with an added f projector. That projector was set by agreement with VASP, so a repeat in VASP isn't wholly independent. "}, "run_times": ["melt and quench of 2 cells with the learned potential PET-MAD, 64 runs (162 atoms): 2,073 to 5,385 s each on 4 vCPUs (AMD EPYC, Intel Xeon).", "r²SCAN relaxation in our DFT code, 128 runs (162 atoms): 126 to 837 s each on 16 vCPUs (AMD EPYC, Intel Xeon).", "HSE06 single point in our DFT code, 4 runs (162 atoms): 454 to 574 s each on 16 vCPUs (AMD EPYC)."]}